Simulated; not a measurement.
{"formula": "Nb5Rh", "space_group": "Cmmm", "property": "orbital make-up of the electronic states", "method": {"name": "r²SCAN, with Löwdin's projections of the states", "program": "our DFT code", "known_error": "In our tests on 61 crystals, our DFT code and VASP agreed within 0.05 eV on a centre and 1 point on a share nine times in ten, but another choice of orbitals often changes a share by 10 to 60% of itself, and typically moves a centre by 0.1 eV, or by 0.3 for an early metal's d and 0.7 for a metal's p."}, "notes": ["Our DFT code projects the states on free atoms' orbitals, made orthogonal by Löwdin's method, and our own script averages over energy, so counts and shares are approximate.", "A shell's centre is the mean energy of the middle 80% of its filled states, over all its element's atoms, and its marks are the means around their 10% and 90% points. Its count includes its share of the bonds, so a formally empty shell has one too.", "Energies are from the Fermi level, and states are counted down to −12 eV, or −17 for Nb 4d. A shell may have gaps between its marks, so its centre is a mean and needn't be a level. Weight in a distant band can pull a mark far out, and the centre too.", "Densities of states are of both spins, and are converged to about 5%, except beside narrow peaks and in dips. Those at the Fermi level are averaged over about 0.1 eV, so beside a steep edge they take in its tail.", "The rest of the states lies in shells that aren't named, such as most elements' outer s, or in no orbital, as between the atoms. Most metals' empty p shells aren't projected on, so their neighbours' counts and shares take in part of that weight."], "structure": {"cell": {"a": 4.569, "b": 9.82, "c": 4.599}, "sites": [["Nb", "2a", 0, 0, 0], ["Nb", "4i", 0, 0.3344, 0], ["Nb", "4j", 0, 0.1641, 0.5], ["Rh", "2c", 0.5, 0, 0.5]], "relaxed_in": "r²SCAN", "starting_structure": "a calculated one from the Alexandria database"}, "values": {"filled_shells": {"Nb 4d": {"electrons_per_atom": 4.2, "centre_eV": -2.06, "lower_mark_eV": -4.1, "upper_mark_eV": -0.5}, "Rh 4d": {"electrons_per_atom": 8.1, "centre_eV": -3.43, "lower_mark_eV": -4.3, "upper_mark_eV": -1.6}}, "states_at_the_fermi_level_per_eV_per_atom": 0.64, "mean_states_per_eV_per_atom_in_ranges_from_the_fermi_level": {"−1.5 to 0 eV": 1.09, "−0.3 to 0 eV": 0.72, "0 to 0.3 eV": 0.66, "0 to 1.5 eV": 0.95}, "shares_at_the_fermi_level_percent": {"Nb 4d": 73, "Rh 4d": 10, "the rest": 17}, "states_at_the_fermi_level_per_eV_per_atom_of_its_element": {"Nb 4d": 0.56, "Rh 4d": 0.4}}, "ground_state": {"method": "r²SCAN", "program": "our DFT code", "energy_above_hull_meV_per_atom": 29, "magnetic_order": "none"}, "notes_on_the_results": {"notes": ["Within 1.5 eV of the Fermi level the density of states, per eV and atom and averaged over about 0.1 eV, is highest (1.40) at −1.00 eV. It stays above half of that from −2.83 to −0.12 eV, which reaches beyond those 1.5 eV. Within 1.5 eV of the Fermi level it is lowest (0.62) at +0.10 eV."]}, "run_times": {"this_property": ["Our DFT code, r²SCAN single point with density of states (6 atoms, 648 k-points, 3,584-point k-mesh for the density of states): 29 s on 16 vCPUs (Intel Xeon)."]}}